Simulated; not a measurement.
{"what": "The least recoil energy that knocks F off a surface, as in sputtering and in the ion step of plasma atomic layer etching", "surface": "fluorinated monoclinic HfO₂(-111), with 18.3 F per nm²", "kick": "It's given to the F atom, along the outward normal.", "series": "Other records change the material, its ending, the modifier, its coverage, the kicked atoms or the angle.", "method": "Born–Oppenheimer molecular dynamics in plane-wave PAW DFT, with r²SCAN in VASP, a cutoff of 400 eV and no dipole correction. It has Γ alone, Gaussian smearing of 0.08 eV, whose free energy it follows, and the PAW files F, Hf_pv and O.", "search": "The kicked atoms are given one common velocity, and the rest start still, at 0 K. Velocity Verlet moves them on VASP's forces, with no thermostat and a time step that keeps each move under about 0.1 Å. As bonds stretch, the electrons are solved again from spin-polarised starts, and a lower state is taken. A trial near the threshold then goes back to about where that state became the lower. The energy that it still gains is added to the outward motion of the kicked atoms and their ligands. A trial ends once the leading atom has turned back, or has come clear, with whatever it carries, by 2.5 Å more than the covalent radii's sum and at least 4 Å, or by 0.8 Å less once it's over the whole slab and pulled by under 0.2 eV/Å. One that does neither in 1.6 ps or 700 steps, or that nears the slab's next image, counts as not leaving. One that is clear counts as leaving if it has energy to spare. That is its kinetic energy along the normal, less the binding that remains and the numerical drift of the total energy, of which a hot molecule, or one with atoms that weren't kicked, is charged only its rise's share. The binding comes from the slab and the fragment calculated apart, each neutral and as it stands. Kicks are tried until one that takes it off and one that doesn't lie within 6%. That assumes that a stronger kick never does less, which can fail where the atom runs into others or can take them with it. Where that seemed likely, a weaker kick was tried too.", "limits": "This is one site and one direction, and counts only the first flight. What leaves is taken to be neutral, and the electrons stay in their lowest state that was found. Their total spin is free to change, which a real flight may be too quick for, and would then cost more. There are no vibrations, which would spread the threshold, and no spin–orbit coupling, which would lower it for a heavy open-shell atom. It isn't the ion energy at which sputtering begins, since an ion passes on only part of its energy, and that has to be turned outwards.", "check_against_measurements": "Three thresholds in r²SCAN were checked against electron-beam damage. A threshold's largest part is the energy to free an atom, which was checked by 24 elements' cohesive energies, without zero-point or spin–orbit terms. In r²SCAN those are a mean of 0.36 eV (6%) off, and the differences between elements 0.51 eV (25%), of which 94% have the right sign. The three thresholds meet the marks that were set beforehand, and those differences miss theirs, of 20%. Neither check has a surface of this sort, so it's unchecked.", "slab": "Hf₃₆F₄₈O₄₈, over 131 Å². The slab was cut from the bulk crystal, with 3 trilayers, of which the lowest is held. Some of the top layer's O were each exchanged for two F, at places that were sought with the learned potential PET-MAD and ranked in r²SCAN+rVV10. That layer is an oxyfluoride, with about a quarter of the F below the surface. Its back has the same ending, which is held too. A search found a rearranged form of the unmodified surface that r²SCAN+rVV10 puts 1.99 eV a cell lower, which wasn't used. Its lattice is r²SCAN+rVV10's, from our DFT code. Its free atoms were relaxed in r²SCAN in VASP, to a largest force of 0.04 eV/Å.", "threshold_in_r²SCAN": {"eV": 7.59, "between_eV": [7.257, 7.656], "found": "where the spare energy vanishes, by interpolation", "the_F_leaves_just_above_it_as": "F", "ratio_to_the_frozen_removal_energy": 1.06}, "the_kicked_atoms": {"about": "In r²SCAN, before the kick. Bonds are judged by distance, up to 1.25 times the covalent radii's sum, but none is counted between a compound's cations, and only one for an H on a non-metal. Bader's charges scatter by about 0.1 e between like atoms.", "kicked_mass_Da": 19.0, "depth_of_the_F_under_the_highest_atom_Å": 0.0, "bonds_to_the_rest_Å": {"F–Hf": [1.88]}, "Bader_charges_e": {"the_kicked_F": -0.64, "mean_of_the_atoms_that_hold_it": {"Hf": 2.73}}, "the_slab's_gap_on_these_k_points_eV": 5.45}, "frozen_removal_energy": {"about": "The energy to take the kicked atoms far away with every atom frozen, theirs and the slab's, as single points on the r²SCAN structure. The slab and the free atoms are each neutral, and each the lowest that a few starting spins led to. The other methods start from r²SCAN's electronic states, and only rVV10 has long-range dispersion. Nothing relaxes, so it's more than a desorption energy.", "eV": {"r²SCAN": 7.15, "r²SCAN+rVV10": 7.22, "PBEsol": 7.45, "RPBE": 6.79, "HSE06": 6.9}, "the_methods": "agree that it costs energy", "spread_eV": 0.66, "spread_%_of_r²SCAN's": 9.3, "moments_in_r²SCAN_μB": {"free F": 1, "the slab that is left": 1.0}}, "trials_in_r²SCAN": [{"kick_eV": 7.257, "outcome": "F comes clear, but would fall back", "after_fs": 71, "steps_calculated": 37, "highest_rise_Å": 3.22, "kinetic_energy_along_the_normal_eV": 0.71, "binding_that_remains_eV": 0.99, "spare_eV": -0.34, "gained_by_changes_of_spin_state_eV": 0.01, "drift_of_the_total_energy_%_of_the_kick": 0.8}, {"kick_eV": 7.656, "outcome": "F leaves", "after_fs": 62, "steps_calculated": 36, "highest_rise_Å": 3.17, "kinetic_energy_along_the_normal_eV": 1.15, "binding_that_remains_eV": 1.02, "spare_eV": 0.06, "gained_by_changes_of_spin_state_eV": 0.01, "drift_of_the_total_energy_%_of_the_kick": 0.8}, {"kick_eV": 8.077, "outcome": "F leaves", "after_fs": 56, "steps_calculated": 36, "highest_rise_Å": 3.18, "kinetic_energy_along_the_normal_eV": 1.59, "binding_that_remains_eV": 1.03, "spare_eV": 0.49, "gained_by_changes_of_spin_state_eV": 0.01, "drift_of_the_total_energy_%_of_the_kick": 1.0}, {"kick_eV": 10.31, "outcome": "F leaves", "after_fs": 41, "steps_calculated": 35, "highest_rise_Å": 3.12, "kinetic_energy_along_the_normal_eV": 3.88, "binding_that_remains_eV": 1.11, "spare_eV": 2.7, "gained_by_changes_of_spin_state_eV": 0.02, "drift_of_the_total_energy_%_of_the_kick": 0.6}], "the_slowest_flight_that_left": {"about": "In r²SCAN, after the kick of 7.656 eV. The rise, the kinetic energy and the pull are along the normal, for the centre of mass of the kicked atoms with any ligands that hung on them, less any that have broken away. Their moment is that within the PAW spheres, which hold only part of it.", "columns": ["fs", "rise_Å", "kinetic_energy_eV", "the_cell's_potential_energy_eV", "pull_back_eV_per_Å", "moment_μB"], "rows": [[6.35, 0.54, 6.05, 1.63, 4.03, 0.0], [13.81, 1.07, 4.1, 3.5, 3.1, 0.0], [21.24, 1.51, 2.92, 4.6, 2.25, 0.0], [31.92, 2.03, 1.98, 5.53, 1.32, 0.23], [44.6, 2.56, 1.46, 6.03, 0.75, 0.38], [58.98, 3.08, 1.18, 6.33, 0.4, 0.45]], "hardest_pull_eV_per_Å": 4.03, "at_a_rise_of_Å": 0.62, "as_F_comes_clear": {"angle_from_the_normal_deg": 13, "kinetic_energy_of_its_sideways_motion_eV": 0.06, "kinetic_energy_of_the_slab_eV": 0.14, "largest_move_of_an_atom_of_the_slab_Å": 0.24}}, "least_energy_of_a_particle_that_could_give_the_kick": {"about": "By the kinematics of one elastic head-on collision, from the r²SCAN threshold. They hold only for one direct hit from behind the atom, as by an electron that has crossed a thin foil, and aren't thresholds for a plasma's ions.", "an_ion_eV": {"He": 13.2, "Ne": 7.6, "Ar": 8.69, "Kr": 12.6, "Xe": 17.2}, "an_electron_keV": 62.0}, "tests_of_the_method": {"The frozen removal energy in r²SCAN on a shifted 2×2 mesh": {"eV": 7.16, "difference_eV": 0.0, "difference_%": 0.0}}, "structure": {"about": "In Å, with atoms counted from 0.", "cell": [[11.87, 0.0, 0.0], [-4.945, 11.033, 0.0], [0.0, 0.0, 24.8]], "symbols": ["F", "F", "F", "F", "F", "F", "F", "F", "F", "F", "F", "F", "F", "F", "F", "F", "F", "F", "Hf", "Hf", "Hf", "O", "O", "O", "Hf", "Hf", "Hf", "Hf", "Hf", "Hf", "F", "F", "F", "Hf", "Hf", "Hf", "F", "F", "F", "O", "O", "O", "O", "O", "O", "O", "O", "O", "O", "O", "O", "O", "O", "O", "O", "O", "O", "Hf", "Hf", "Hf", "O", "O", "O", "Hf", "Hf", "Hf", "Hf", "Hf", "Hf", "O", "O", "O", "Hf", "Hf", "Hf", "O", "O", "O", "O", "O", "O", "O", "O", "O", "O", "O", "O", "O", "O", "O", "O", "O", "O", "F", "F", "F", "Hf", "Hf", "Hf", "F", "F", "F", "Hf", "Hf", "Hf", "Hf", "Hf", "Hf", "O", "O", "O", "Hf", "Hf", "Hf", "F", "F", "F", "F", "F", "F", "F", "F", "F", "F", "F", "F", "F", "F", "F", "F", "F", "F"], "positions": [[-1.868, 9.308, 2.0], [3.736, 5.632, 2.0], [9.338, 1.95, 2.002], [0.893, 5.012, 2.549], [6.496, 1.331, 2.55], [7.156, 8.689, 2.55], [2.478, 2.904, 2.79], [3.136, 10.257, 2.793], [8.741, 6.584, 2.793], [-0.059, 2.375, 2.91], [6.208, 6.051, 2.912], [0.603, 9.726, 2.913], [7.902, 3.656, 3.112], [2.297, 7.333, 3.113], [-3.308, 11.009, 3.113], [10.588, 0.273, 3.436], [4.982, 3.952, 3.436], [-0.624, 7.63, 3.437], [-1.566, 9.832, 3.786], [9.644, 2.478, 3.787], [4.039, 6.155, 3.787], [4.238, 0.622, 3.831], [-1.368, 4.301, 3.831], [4.898, 7.978, 3.832], [0.721, 3.875, 4.045], [6.986, 7.552, 4.046], [6.326, 0.195, 4.047], [3.796, 2.488, 4.232], [4.457, 9.844, 4.234], [-1.809, 6.166, 4.234], [2.743, 4.551, 4.499], [8.348, 0.873, 4.5], [-2.862, 8.229, 4.502], [1.144, 7.705, 4.713], [6.749, 4.027, 4.713], [0.484, 0.349, 4.714], [1.806, 2.053, 4.871], [8.072, 5.729, 4.874], [2.467, 9.407, 4.875], [5.873, 2.157, 4.941], [0.267, 5.835, 4.941], [6.533, 9.512, 4.942], [-0.677, 2.062, 5.205], [5.588, 5.74, 5.205], [-0.017, 9.419, 5.206], [8.494, 3.226, 5.455], [2.889, 6.904, 5.455], [-2.716, 10.583, 5.456], [4.469, 10.261, 6.17], [3.808, 2.905, 6.169], [-1.797, 6.584, 6.17], [6.596, 0.2, 6.484], [0.991, 3.877, 6.484], [7.257, 7.554, 6.485], [0.873, 7.608, 6.806], [0.213, 0.253, 6.807], [6.478, 3.93, 6.806], [5.502, 1.972, 7.085], [6.162, 9.327, 7.086], [-0.103, 5.65, 7.085], [4.214, 0.418, 7.277], [4.874, 7.773, 7.277], [-1.392, 4.096, 7.277], [0.363, 9.666, 7.291], [5.968, 5.988, 7.291], [-0.297, 2.311, 7.291], [-2.677, 10.824, 7.507], [2.928, 7.146, 7.507], [8.533, 3.468, 7.507], [-1.582, 9.04, 7.524], [9.629, 1.684, 7.524], [4.023, 5.362, 7.523], [8.345, 0.133, 7.71], [2.74, 3.81, 7.71], [-2.865, 7.488, 7.71], [2.419, 9.207, 7.982], [1.759, 1.852, 7.982], [8.024, 5.529, 7.982], [7.246, 1.907, 8.312], [-3.964, 9.262, 8.313], [1.641, 5.584, 8.313], [4.438, 2.87, 8.631], [5.097, 10.225, 8.632], [-1.168, 6.548, 8.632], [0.395, 9.901, 9.341], [-0.265, 2.545, 9.34], [6.0, 6.222, 9.34], [2.647, 0.048, 9.597], [8.912, 3.725, 9.597], [3.307, 7.403, 9.597], [3.025, 10.978, 9.847], [2.365, 3.623, 9.846], [-3.241, 7.301, 9.846], [0.177, 0.048, 9.953], [6.442, 3.725, 9.953], [0.837, 7.403, 9.952], [2.148, 9.115, 10.067], [7.753, 5.437, 10.066], [1.488, 1.76, 10.067], [5.505, 1.213, 10.33], [6.165, 8.568, 10.329], [-0.101, 4.891, 10.329], [4.446, 3.282, 10.566], [5.106, 10.638, 10.567], [-1.159, 6.96, 10.567], [-3.688, 9.247, 10.772], [7.522, 1.892, 10.773], [1.917, 5.57, 10.771], [9.608, 1.47, 10.954], [4.003, 5.148, 10.953], [-1.603, 8.826, 10.953], [-1.416, 3.291, 11.014], [4.85, 6.969, 11.014], [-0.756, 10.647, 11.014], [3.248, 1.825, 11.345], [-2.357, 5.503, 11.345], [3.908, 9.18, 11.345], [1.006, 9.496, 11.666], [0.347, 2.141, 11.666], [6.611, 5.818, 11.666], [-2.889, 10.723, 11.902], [8.322, 3.368, 11.902], [2.716, 7.045, 11.901], [5.754, 2.876, 12.011], [6.415, 10.23, 12.011], [0.149, 6.554, 12.01], [7.364, 0.771, 12.271], [8.024, 8.124, 12.269], [1.759, 4.448, 12.268], [5.161, 7.492, 12.792], [-1.102, 3.815, 12.791], [4.501, 0.137, 12.792]], "held_atoms": [0, 1, 2, 3, 4, 5, 6, 7, 8, 9, 10, 11, 12, 13, 14, 15, 16, 17, 18, 19, 20, 21, 22, 23, 24, 25, 26, 27, 28, 29, 30, 31, 32, 33, 34, 35, 36, 37, 38, 39, 40, 41, 42, 43, 44, 45, 46, 47], "kicked_atoms": [129], "direction_of_the_kick": [0, 0, 1], "moves_of_over_0.2_Å_by_the_end_of_the_trial_at_7.656_eV": {"F 119": [-0.06, 0.21, 0.12], "F 129": [-0.23, -0.32, 3.17]}}, "run_times": ["r²SCAN relaxation in VASP (132 atoms): 915 s on 32 vCPUs (AMD EPYC).", "single point in VASP (r²SCAN), 8 runs (131 to 132 atoms): 212 to 1,771 s each on 32 vCPUs (AMD EPYC, Intel Xeon).", "single points of a free atom or molecule in VASP, in several spin states (r²SCAN) (1 atoms): 45 s on 16 vCPUs (AMD EPYC).", "a leg of a r²SCAN trajectory in VASP, 11 runs (132 atoms): 2,757 to 6,879 s each on 32 vCPUs (AMD EPYC, Intel Xeon).", "single points in VASP (r²SCAN, r²SCAN+rVV10, PBEsol, RPBE), 2 runs (131 to 132 atoms): 436 to 1,367 s each on 32 vCPUs (AMD EPYC).", "single points of a free atom or molecule in VASP, in several spin states (r²SCAN, r²SCAN+rVV10, PBEsol, RPBE) (1 atoms): 59 s on 16 vCPUs (AMD EPYC).", "r²SCAN single point in VASP, with Bader's charges by critic2 (132 atoms): 245 s on 32 vCPUs (AMD EPYC).", "single points in VASP (r²SCAN, HSE06), 2 runs (131 to 132 atoms): 1,082 to 4,137 s each on 32 vCPUs (AMD EPYC, Intel Xeon).", "single points of a free atom or molecule in VASP, in several spin states (r²SCAN, HSE06) (1 atoms): 47 s on 16 vCPUs (AMD EPYC)."]}